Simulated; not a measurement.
{"formula": "Li2WO4", "space_group": "R-3", "property": "relaxed structure and ground state", "method": {"name": "PBEsol", "program": "VASP 6.6.1", "in_general": "The crystal is relaxed with density functional theory in VASP, a plane-wave PAW code, using PBEsol, a GGA functional, with spin. DFT starts from a learned potential's guess (PET-MAD or PET-OMat) where that lies near the starting structure, and from the starting structure too where the guess goes far. A few collinear magnetic orders are tried wherever a moment survives, and the relaxation keeps the starting symmetry unless such an order lowers it. All this is at 0 K, for perfectly ordered crystals, without zero-point energy, spin–orbit coupling, a Hubbard U or long-range dispersion forces. VASP gives the energies, forces and stresses, and our own optimiser moves the atoms and the cell, with the stress corrected for the finite cutoff."}, "values": {"volume_Å3_per_atom": 13.59, "density_g_per_cm3": 4.57, "formation_energy_eV_per_atom": -2.282, "band_gap_eV": 5.14, "least_direct_gap_eV": 5.19, "magnetic_order": "none"}, "structure": {"cell": {"a": 14.368, "c": 9.579}, "sites": [["Li", "18f", 0.0196, 0.2116, 0.4137], ["Li", "18f", 0.0242, 0.2151, 0.0849], ["W", "18f", 0.0206, 0.2157, 0.7495], ["O", "18f", 0.0008, 0.3285, 0.748], ["O", "18f", 0.0915, 0.2166, 0.9037], ["O", "18f", 0.0888, 0.2144, 0.5943], ["O", "18f", 0.0979, 0.2069, 0.2496]], "relaxed_in": "PBEsol", "starting_structure": "a measured one from the Crystallography Open Database", "before_relaxation": {"space_group": "R-3", "cell": {"a": 14.361, "c": 9.602}, "sites": [["Li", "18f", 0.014, 0.205, 0.409], ["Li", "18f", 0.027, 0.214, 0.089], ["W", "18f", 0.0204, 0.2157, 0.7493], ["O", "18f", 0.001, 0.3285, 0.7498], ["O", "18f", 0.0909, 0.2147, 0.9007], ["O", "18f", 0.097, 0.2205, 0.5972], ["O", "18f", 0.0995, 0.2112, 0.25]]}}, "measured": ["Measured at an unlisted temperature: a = 14.361 Å and c = 9.602 Å (Zachariasen and Plettinger, Acta Crystallographica 14, 229, 1961; COD 2310515). The relaxed volume is 0.1% smaller. In the measured cell, the relaxed fractional coordinates put every atom within 0.11 Å of its measured place."], "notes_on_the_results": {"notes": ["Relaxed Li₂WO₄: space group R-3, 42 atoms in the primitive cell, 13.59 Å³ per atom, 4.57 g/cm³", "Neighbours: Li1 and Li2 have 4 O at 1.94 to 1.99 Å [LiO₄ tetrahedron, angles 100 to 116°]. W has 4 O (2 at 1.78 and 2 at 1.79 Å) [WO₄ tetrahedron]. O1, O2, O3 and O4 have 1 W at 1.78 to 1.79 Å and 2 Li at 1.94 to 1.99 Å. The shortest Li–Li distance is 3.15 Å and Li–W 3.21 Å.", "Formation energy: −2.282 eV per atom, from bcc Li (space group Im-3m), bcc W (space group Im-3m) and O₂ molecules.", "Magnetism: no moments survive from a start with parallel spins.", "Band gap (PBEsol): 5.14 eV, indirect, from Γ to a point near the zone-boundary point k = (1, 0, 0). The least direct gap is 5.19 eV, at a point near k = (0.02, 0.87, 0.01). Here k is in the reciprocal axes of the conventional cell."]}, "run_times": {"this_calculation": ["The learned potential PET-MAD, first guess at the structure, which DFT may not use (42 atoms): 15 s on 4 vCPUs (AMD EPYC).", "VASP, PBEsol single point, 2 runs (42 atoms): 2.2 min (2×2×2 k-mesh, spin-polarised, light settings) and 4.1 min (54 k-points) on 32 vCPUs.", "The learned potential PET-OMat, finite-difference Hessian to precondition DFT's relaxation (42 atoms): 13 s on 4 vCPUs (Intel Xeon).", "VASP, PBEsol relaxation (42 atoms, 2×2×2 k-mesh, 5 steps): 3.9 min on 32 vCPUs (Intel Xeon).", "VASP, PBEsol single point with band energies (42 atoms, 3×3×3 k-mesh, bands at 90 k-points): 13 min on 32 vCPUs (AMD EPYC).", "Together these used 13 vCPU-hours."]}}